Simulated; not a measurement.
{"formula": "Sr8As2N3", "space_group": "C2/m", "property": "plasma frequency and Fermi velocity", "method": {"name": "r²SCAN+rVV10", "program": "The DFT code and BoltzTraP2 26.3.1", "known_error": "In our tests on 28 metals, its plasma frequencies missed the measured ones by 13% in the median and were mostly too high, most of all in the magnets Fe and FeSn, at 1.7 and 2.6 times the measured."}, "notes": ["BoltzTraP2 interpolated the bands from 418 irreducible k-points. The sums over the Fermi surface are at 300 K, without spin–orbit coupling. The plasma frequency is Drude's, unscreened. All electrons are taken to have one mean free path λ, which isn't calculated. Correlations that make electrons heavier are left out.", "These are the figures of the magnetic order that is given, and can change much with that order.", "The remaining notes are on the crystal's structure and ground state.", "r²SCAN+rVV10 can give a metal moments that are too large, or that the real one lacks, and can choose the wrong order."], "caution": "The crystal's structure or ground state is in some doubt; see the notes after the results.", "values": {"plasma_frequency_eV": 0.96, "rms_fermi_velocity_1e5_m_per_s": 3.16, "resistivity_times_mean_free_path_1e-16_ohm_m2": 200, "lowest_plasma_frequency_eV": 0.78, "highest_plasma_frequency_eV": 1.14, "resistivity_times_mean_free_path_along_best_axis_1e-16_ohm_m2": 119, "resistivity_times_mean_free_path_along_worst_axis_1e-16_ohm_m2": 451, "spin_polarisation_of_current_percent": -38}, "structure": {"cell": {"a": 15.06, "b": 7.785, "c": 6.76, "beta": 108.68}, "sites": [["Sr", "4i", 0.0947, 0, 0.4015], ["Sr", "4i", 0.3942, 0, 0.5492], ["Sr", "8j", 0.103, 0.2294, 0.8964], ["As", "4i", 0.262, 0, 0.8196], ["N", "2a", 0, 0, 0], ["N", "4h", 0, 0.2556, 0.5]], "relaxed_in": "r²SCAN+rVV10", "starting_structure": "a calculated one from the Alexandria database"}, "ground_state": {"method": "r²SCAN+rVV10", "program": "dft", "energy_above_hull_meV_per_atom": 110, "magnetic_order": "ferromagnetic", "kind_of_order_is_decided_in_this_method": false}, "notes_on_the_results": {"notes": ["The plasma frequency is 1.14 eV at 9° from a, 0.93 along b and 0.78 at 9° from the normal to the ab plane, with a root mean square of 0.96.", "The resistivity times λ is 119 × 10⁻¹⁶ Ω m² at 2° from a, 230 along b and 451 at 2° from the normal to the ab plane, with a harmonic mean of 200.", "The mean plasma frequency is 0.54 eV for the majority spin and 0.80 eV for the minority spin, which add in squares. In these sums the two spins have 0.08 and 0.02 states per eV and atom, with root-mean-square velocities of 1.96 and 5.91 × 10⁵ m/s. With one relaxation time, the current's spin polarisation is 38%, in favour of the minority spin.", "The remaining notes are on the crystal's structure and ground state.", "The magnetic order is undecided, since no order with opposed spins was tried."]}, "run_times": {"this_property": ["r²SCAN+rVV10 single point with band energies, 5 runs (13 atoms, 256 k-points, spin-polarised): from 27 s (bands at 59 k-points) to 2.1 min (bands at 320 k-points) on 16 vCPUs, summing to 5.5 min.", "BoltzTraP2, band interpolation and Boltzmann transport, 3 runs (13 atoms, 3 bands): from 2 s (59 irreducible k-points) to 2 s (418 irreducible k-points) on 4 vCPUs (AMD EPYC), summing to 6 s.", "Together these used 88 vCPU-minutes."]}}